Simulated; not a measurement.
{"formula": "AgZn4Ga4", "space_group": "I4/mmm", "property": "electric field gradients and quadrupole couplings", "method": {"name": "r²SCAN", "program": "dft", "known_error": "In our tests on 74 crystals, 83 quadrupole couplings of various elements lay typically 10% from the measured ones, and within 25% four times in five, though small ones can be far off."}, "caution": "Some of these results are doubtful; see the notes after them.", "values": {"sites": null}, "structure": {"cell": {"a": 8.515, "c": 3.98}, "sites": [["Ag", "2a", 0, 0, 0], ["Zn", "8h", 0.334, 0.334, 0], ["Ga", "8i", 0.3275, 0, 0]], "relaxed_in": "r²SCAN", "starting_structure": "a calculated one from the Alexandria database"}, "ground_state": {"method": "r²SCAN", "program": "dft", "energy_above_hull_meV_per_atom": 117, "magnetic_order": "none"}, "notes_on_the_results": {"notes": ["The gradients are for atoms at rest. Vzz is the tensor's principal value of largest size, in 10²¹ V/m², and η its asymmetry. C_Q is the size of eQVzz/h, for ⁶⁹Ga, which has spin 3/2 and Q = +171 mb (Stone, IAEA, INDC(NDS)-0833, 2021). None is given as a value, since a gradient at Ga didn't settle.", "The gradient at Ga didn't settle, since its Vzz of about −0.17 changes by 0.10 on a coarser mesh of k-points.", "Vzz at other sites: Ag +0.84, Zn −0.11.", "At another element's site that isn't called unsure, a coarser mesh of k-points may change the gradient by up to a quarter, or by 0.04 × 10²¹ V/m² where it is small."]}, "run_times": {"this_property": ["r²SCAN single point with electric field gradients (9 atoms, 3,000 k-points): 16 s on 16 vCPUs (AMD EPYC).", "r²SCAN single point with electric field gradients (9 atoms, 1,296 k-points): 28 s on 4 vCPUs (AMD EPYC).", "Together these used 6.1 vCPU-minutes."]}}